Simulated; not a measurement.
{"formula": "KPO3", "space_group": "P2_1/c", "property": "point defect", "of": {"defect": "S on O's site", "site": ["O", "4e", 0.2727, 0.5484, 0.0278]}, "method": {"name": "HSE06 supercell at one k-point, with the atoms held where r²SCAN left them after a search in PBEsol, and corrected for its size", "program": "VASP 6.6.1, with our DFT code for the band gap and the permittivities, and pydefect 0.10.1 for the correction"}, "notes": ["An electron that might trap itself beside it wasn't sought. Only the nearest neighbours are listed, so longer bonds may be left out.", "The remaining notes are on the crystal's structure and ground state.", "The gap in r²SCAN is typically 20 to 30% too narrow, by our tests."], "caution": "Some of these results are doubtful; see the notes after them.", "structure": {"cell": {"a": 7.371, "b": 11.976, "c": 11.913, "beta": 114.96}, "sites": [["K", "4e", 0.0746, 0.1425, 0.4198], ["K", "4e", 0.2282, 0.082, 0.8784], ["K", "4e", 0.3056, 0.744, 0.9002], ["P", "4e", 0.2495, 0.171, 0.1769], ["P", "4e", 0.2825, 0.5715, 0.6541], ["P", "4e", 0.3914, 0.5549, 0.1638], ["O", "4e", 0.1037, 0.2379, 0.2045], ["O", "4e", 0.1526, 0.6617, 0.6644], ["O", "4e", 0.1614, 0.045, 0.1437], ["O", "4e", 0.2727, 0.5484, 0.0278], ["O", "4e", 0.2846, 0.5737, 0.2439], ["O", "4e", 0.3175, 0.2096, 0.0824], ["O", "4e", 0.36, 0.5768, 0.5576], ["O", "4e", 0.439, 0.1505, 0.3094], ["O", "4e", 0.4678, 0.5553, 0.79]], "relaxed_in": "r²SCAN", "starting_structure": "a measured one from the Crystallography Open Database"}, "values": {"host_band_gap_eV": 7.04, "stable_charges": null, "transition_levels": [{"charges": "+2/0", "above_valence_band_eV": 1.46, "below_conduction_band_eV": 5.58}, {"charges": "0/-2", "above_valence_band_eV": null, "below_conduction_band_eV": null}]}, "ground_state": {"method": "r²SCAN", "program": "our DFT code", "energy_above_hull_meV_per_atom": 0, "magnetic_order": "none"}, "notes_on_the_results": {"notes": ["Charges from +2 to −2 were calculated, in a supercell of 120 atoms whose images lie 11.9 Å apart. There, at one mean-value k-point, away from Γ, VASP relaxed 20 defect structures with PBEsol, and then, with r²SCAN, the best at each charge that the defect held. A relaxation stops, often at its first step in the second functional, once it is predicted to gain under 4 meV more in the first or 8 meV in the second, and that gain is counted. One that runs out of steps may have up to 50 meV left. The size correction (after Kumagai and Oba) uses a static permittivity of 4.8 to 5.5 by axis. Of three sites it is on the one that is lowest at a charge of 0, by 0.26 and 0.41 eV in PBEsol. Its other charges were started only there, and on another site its levels may differ. Of the nine sites that O has, only three were calculated.", "VASP then ran HSE06 on five of the defect's structures and on the perfect cell, with the atoms held. Those are the states that were stable in r²SCAN or might become so, and the hybrid hasn't tested any other charge. The valence-band top is the perfect cell's highest level, moved by r²SCAN's step from its k-point to the true top, and the gap of 7.0 eV is HSE06's by our DFT code.", "The study in r²SCAN has these doubts. At a charge of −2, but for the move of the conduction-band bottom to HSE06's, electrons are bound hardly more deeply than in the perfect crystal, if at all, and may lie on the host. So that charge isn't counted. Whether a charge more negative than 0 is stable isn't known, since that turns on an energy that this method can't give. The hybrid ran only on its structures, so a level beside a charge of −2 isn't settled here either.", "As the Fermi level rises through the gap, the defect's charge seems to go from +2 to 0, then −2. (+2/0) lies 1.46 eV above the valence-band top and 5.58 eV below the conduction-band bottom. It takes more than one electron at once (negative U), and there the charge +1 lies 0.16 eV higher. (0/−2) isn't settled, and came out 6.37 eV above the valence-band top and 0.67 eV below the conduction-band bottom. It takes more than one electron at once (negative U), and there the charge −1 lies 0.56 eV higher.", "Counting from the valence-band top, the study from r²SCAN's energies, in the same gap, has (+2/0) at 1.39 eV; (0/−2) at 6.25 eV. Not all of that study's levels are settled.", "At a charge of 0, it has 1 P at 1.95 Å, where O had 1 P at 1.48 Å, and lies 0.4 Å off the site. At a charge of −2, it has 1 P at 2.09 Å and 3 K at 2.87 to 2.99 Å, where O had 1 P at 1.48 Å and 3 K at 2.73 to 3.09 Å, and lies 1.2 Å off the site, and one O atom has moved 1.2 Å away from the defect's site. At a charge of +2, it has 1 O at 1.71 Å and 1 P at 2.04 Å, where O had 1 P at 1.48 Å, and lies 1.1 Å off the site, and 3 O atoms have moved 1.0 to 1.3 Å off their sites.", "In the study in r²SCAN, the last hole at a charge of +2 is bound hardly more deeply, if at all, than one that traps itself in the perfect crystal, which gains 1.29 eV with its self-interaction avoided. So it may belong or pass to the host, and that charge may not be stable. HSE06 often makes so wide a gap too narrow, by a few tenths of an eV or, in the widest, by over 2 eV, so levels may lie further from one edge or both than is given, and one just inside the true gap may be missed.", "Another form of this crystal is 5 meV per atom lower, so this one may be unstable to a distortion that this supercell can't hold."], "on_the_method": {"known_error": "This sort of defect wasn't checked systematically, but donors' levels deeper than 0.1 eV were 0.3 eV from measured ones on average, and anion vacancies' 0.5 eV."}}, "run_times": {"this_property": ["Our DFT code, r²SCAN single point (60 atoms, 12 k-points): 10 s on 16 vCPUs (Intel Xeon).", "Our DFT code, HSE06 single point with band energies (60 atoms, 6 k-points, bands at 1 k-point): 5.4 min on 32 vCPUs (AMD EPYC).", "Our DFT code, r²SCAN single point with band energies (60 atoms, 24 k-points, bands at 4 k-points): 31 s on 16 vCPUs (Intel Xeon).", "Our DFT code, r²SCAN DFPT Γ-point phonons, permittivity and Born charges with their ground state (60 atoms, 12 k-points, further k-points of its own for the field's response): 4.8 min on 16 vCPUs (Intel Xeon).", "pydefect, finite-size charge corrections, 21 runs: 2 to 3 s each on 4 vCPUs, summing to 49 s.", "Its runs, timed or not, include those on the perfect crystal, and the semilocal search for the defect's structures."]}}